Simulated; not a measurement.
{"formula": "HfO2", "space_group": "P2_1/c", "property": "relaxed structure and ground state", "method": {"name": "optB86b-vdW", "program": "VASP 6.6.1", "in_general": "The crystal is relaxed with density functional theory in VASP, a plane-wave PAW code, using optB86b-vdW, a nonlocal van der Waals functional, with spin. DFT starts from a learned potential's guess (PET-MAD or PET-OMat) where that lies near the starting structure, and from the starting structure too where the guess goes far. A few collinear magnetic orders are tried wherever a moment survives, and the relaxation keeps the starting symmetry unless such an order lowers it. All this is at 0 K, for perfectly ordered crystals, without zero-point energy, spin–orbit coupling or a Hubbard U. VASP gives the energies, forces and stresses, and our own optimiser moves the atoms and the cell, with the stress corrected for the finite cutoff."}, "structure": {"cell": {"a": 5.108, "b": 5.206, "c": 5.276, "beta": 99.34}, "sites": [["Hf", "4e", 0.2228, 0.0421, 0.292], ["O", "4e", 0.0539, 0.7411, 0.5187], ["O", "4e", 0.4255, 0.1572, 0.6637]], "relaxed_in": "optB86b-vdW", "starting_structure": "a measured one from the Crystallography Open Database", "before_relaxation": {"space_group": "P2_1/c", "cell": {"a": 5.118, "b": 5.186, "c": 5.284, "beta": 99.35}, "sites": [["Hf", "4e", 0.2245, 0.0397, 0.292], ["O", "4e", 0.0513, 0.7419, 0.5199], ["O", "4e", 0.4258, 0.1684, 0.6533]]}}, "values": {"volume_Å3_per_atom": 11.54, "density_g_per_cm3": 10.1, "formation_energy_eV_per_atom": -3.702, "band_gap_eV": 4.01, "least_direct_gap_eV": 4.08, "magnetic_order": "none"}, "measured": ["Measured at an unlisted temperature: a = 5.118 Å, b = 5.186 Å, c = 5.284 Å and β = 99.35° (Journal of Solid State Chemistry 179, 512, 2006; COD 1528988). The relaxed volume is the same. In the measured cell, the relaxed fractional coordinates put every atom within 0.08 Å of its measured place."], "notes_on_the_results": {"notes": ["Relaxed HfO₂: space group P2_1/c, 12 atoms in the primitive cell, 11.54 Å³ per atom, 10.10 g/cm³", "Neighbours: Hf has 7 O at 2.05 to 2.24 Å. O1 has 4 Hf at 2.14 to 2.24 Å. O2 has 3 Hf (1 at 2.05, 1 at 2.06 and 1 at 2.15 Å). The shortest Hf–Hf distance is 3.32 Å.", "Formation energy: −3.702 eV per atom, from hcp Hf (space group P6_3/mmc) and O₂ molecules.", "Magnetism: no moments survive from a start with parallel spins.", "Band gap (optB86b-vdW): 4.01 eV, indirect, from Γ to the zone-boundary point k = (0.5, 0, 0). The least direct gap is 4.08 eV, at a point near k = (0.46, 0, 0.12). Here k is in the reciprocal axes of the conventional cell."]}, "run_times": {"this_calculation": ["VASP, optB86b-vdW single point, 2 runs (12 atoms): 66 s (36 k-points, spin-polarised, light settings) and 1.8 min (144 k-points) on 16 vCPUs (AMD EPYC).", "The learned potential PET-OMat, finite-difference Hessian to precondition DFT's relaxation (12 atoms): 11 s on 4 vCPUs (AMD EPYC).", "VASP, optB86b-vdW relaxation (12 atoms, 36 k-points, 5 steps): 1.9 min on 16 vCPUs (AMD EPYC).", "VASP, optB86b-vdW single point with band energies (12 atoms, 72 k-points, bands at 209 k-points): 2.6 min on 16 vCPUs (AMD EPYC).", "Together these used 2.0 vCPU-hours."]}}